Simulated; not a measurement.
{"formula": "C14H15NO4", "space_group": "C2/c", "property": "band gap", "method": {"name": "HSE06, without phonons or spin–orbit coupling, but for the values that name the coupling", "program": "dft", "known_error": "In our tests on crystals of molecules or rare-gas atoms, HSE06's gap was 2 to 4.6 eV narrower than our G₀W₀'s and 3.8 narrower than one measured band gap, though 0.3 above one edge of absorption."}, "notes": ["Coordinates of k are in the reciprocal axes of the conventional cell."], "structure": {"cell": {"a": 28.912, "b": 3.709, "c": 11.313, "beta": 94.11}, "sites": [["C", "8f", 0.0689, 0.1186, 0.4877], ["C", "8f", 0.1159, 0.1931, 0.5444], ["C", "8f", 0.1279, 0.1105, 0.6629], ["C", "8f", 0.1488, 0.3463, 0.4749], ["C", "8f", 0.1728, 0.1758, 0.7103], ["C", "8f", 0.1933, 0.4141, 0.5229], ["C", "8f", 0.2055, 0.3269, 0.6407], ["H", "4a", 0, 0, 0], ["H", "8f", 0.0176, 0.2513, 0.6938], ["H", "8f", 0.0232, 0.4289, 0.3002], ["H", "8f", 0.1026, -0.0084, 0.7175], ["H", "8f", 0.1385, 0.4118, 0.3835], ["H", "8f", 0.1822, 0.1058, 0.802], ["H", "8f", 0.2187, 0.4651, 0.9689], ["H", "8f", 0.2405, 0.377, 0.6784], ["O", "8f", 0.0371, 0.0222, 0.5566], ["O", "8f", 0.0615, 0.1476, 0.3787], ["N", "4e", 0, 0.5901, 0.25]], "relaxed_in": "r²SCAN+rVV10", "starting_structure": "a measured one from the Crystallography Open Database"}, "values": {"band_gap_eV": 4.36, "gap_type": "indirect", "valence_top_at": "Γ", "conduction_bottom_at": "zone-boundary point k = (0.5, 0.5, 0)", "least_direct_gap_eV": 4.68, "least_direct_gap_at": "Γ", "band_gap_with_spin_orbit_eV": 4.36}, "ground_state": {"method": "r²SCAN+rVV10", "program": "dft", "energy_above_hull_meV_per_atom": 131, "band_gap_eV": 3.61, "magnetic_order": "none"}, "notes_on_the_results": {"notes": ["Spin–orbit coupling doesn't change the gap in r²SCAN on this structure, and so is taken not to change HSE06's.", "The remaining notes are on the crystal's structure and ground state.", "Its volume ends 6% smaller than in the measured structure from which it began. The calculation leaves out thermal and zero-point expansion."]}, "run_times": {"this_property": ["HSE06 single point with band energies (68 atoms, 10 k-points, bands at 5 k-points): 60 s on 16 vCPUs (Intel Xeon).", "r²SCAN single point, 2 runs (68 atoms): 11 s (24 k-points) and 25 s (80 k-points) on 16 vCPUs (Intel Xeon).", "r²SCAN single point with band energies, 2 runs (68 atoms, 24 k-points): 20 s (bands at 18 k-points) and 37 s (bands at 63 k-points) on 16 vCPUs (Intel Xeon).", "r²SCAN+SOC single point with band energies (68 atoms, 24 k-points, with a search for the band edges over many further k-points): 86 s on 16 vCPUs (Intel Xeon).", "Together these used 64 vCPU-minutes.", "Of these, the runs added for a study of the band edges with spin–orbit coupling (methods run: r²SCAN, r²SCAN+SOC) used 48 vCPU-minutes.", "A calculation may also rest on runs that weren't added for it."]}}